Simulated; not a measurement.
{"formula": "La4Ru2Ag", "space_group": "Cc", "property": "relaxed structure and formation energy", "method": {"name": "r²SCAN", "program": "dft", "known_error": "On alloys and other crystals with few anions or none in our tests, it missed measured formation enthalpies by 0.05 eV per atom and volumes by 1.5% on average. Its competing phases and elements may have used any of our builds. Put on one zero, their energies agreed within 0.13 meV per atom in nine of ten, but about one magnetic run in fifty ended in another state."}, "notes": ["The hull is built from a list of measured and predicted phases of these elements, in the same method. Most of those were relaxed by a learned potential and then loosely by DFT, which in a few left the potential's cell as it was.", "In our tests the cohesive energies of 22 transition metals missed by 0.4 eV per atom on average, and a compound carries its elements' errors in proportion.", "The states at the Fermi level are averaged over about 0.1 eV.", "A label such as La1 counts that element's sites, in the structure's order.", "The formation energy is relative to double hcp La, hcp Ru and fcc Ag.", "Our list of phases has no other structure of this formula, so none was compared."], "values": {"formation_energy_eV_per_atom": -0.272, "energy_above_hull_meV_per_atom": 33, "cohesive_energy_eV_per_atom": 4.73, "band_gap_eV": 0.0, "states_at_fermi_level_per_eV_per_atom": 0.6, "unenhanced_sommerfeld_coefficient_mJ_per_K2_per_mol_of_atoms": 1.4, "density_g_per_cm3": 7.46, "volume_Å3_per_atom": 27.53, "magnetic_order": "none", "dimensions_of_bonding": 3, "is_polar": true, "nearest_neighbours_Å": {"La–Ru": 2.49, "Ru–Ag": 2.91}, "neighbours": {"La1": "4 Ru (2 at 2.74 to 3.02 and 2 at 3.43 to 3.53 Å, the nearest two 108° apart), 2 Ag at 3.40 and 3.54 Å and 6 La at 3.69 to 3.85 Å", "La2": "3 Ru (1 at 2.49, 1 at 3.23 and 1 at 3.34 Å), 2 Ag at 3.06 and 3.50 Å and 8 La at 3.66 to 4.14 Å [1 more Ru at 4.06 Å]", "La3": "4 Ru (2 at 2.63 to 2.82 and 2 at 3.27 to 3.51 Å), 2 Ag at 3.08 and 3.45 Å and 8 La at 3.66 to 3.94 Å", "La4": "3 Ru (1 at 2.59, 1 at 3.05 and 1 at 3.19 Å), 2 Ag at 3.16 and 3.70 Å and 9 La at 3.70 to 3.99 Å", "Ru1": "7 La (2 at 2.49 to 2.63 and 5 at 3.02 to 3.51 Å) and 1 Ag at 2.91 Å", "Ru2": "7 La at 2.59 to 3.53 Å and 1 Ag at 3.60 Å", "Ag": "2 Ru at 2.91 and 3.60 Å and 8 La at 3.06 to 3.70 Å"}, "lowest_mixture_of_other_formulas": [{"formula": "La2Ru", "space_group": "Pnma", "share_of_atoms": 0.643, "formation_energy_eV_per_atom": -0.319, "structure_is_from": "OQMD"}, {"formula": "LaAg2", "space_group": "Imma", "share_of_atoms": 0.214, "formation_energy_eV_per_atom": -0.3, "structure_is_from": "the Materials Project"}, {"formula": "LaRu", "space_group": "P6_3/mmc", "share_of_atoms": 0.143, "formation_energy_eV_per_atom": -0.244, "structure_is_from": "OQMD"}], "energy_above_that_mixture_meV_per_atom": 33}, "structure": {"cell": {"a": 9.084, "b": 14.886, "c": 7.163, "beta": 127.26}, "sites": [["La", "4a", 0, 0.0302, 0], ["La", "4a", -0.0107, 0.4304, 0.3383], ["La", "4a", 0.0932, 0.2136, 0.6418], ["La", "4a", 0.2712, 0.2376, 0.2961], ["Ru", "4a", 0.3044, 0.099, -0.0162], ["Ru", "4a", 0.406, 0.3342, 0.668], ["Ag", "4a", 0.1757, 0.3869, 0.9238]], "relaxed_in": "r²SCAN", "before_relaxation": {"source": "a calculated one from the Alexandria database", "space_group": "Cc", "cell": {"a": 8.857, "b": 14.898, "c": 7.24, "beta": 126.92}, "sites": [["La", "4a", 0, 0.0232, 0], ["La", "4a", 0.0047, 0.4291, 0.3635], ["La", "4a", 0.0855, 0.219, 0.6647], ["La", "4a", 0.2643, 0.2215, 0.3215], ["Ru", "4a", 0.3033, 0.0954, 0.0162], ["Ru", "4a", 0.4146, 0.3352, 0.7154], ["Ag", "4a", 0.1733, 0.3835, 0.9753]]}}, "notes_on_the_results": {"notes": ["DFT reaches this structure both by itself and after a learned potential has taken the relaxation's first steps. No distortion of lower symmetry was looked for, except any that an order of spins or orbitals brings, so the crystal may be unstable against one.", "No lower state came from starting with parallel spins."]}, "run_times": {"relaxation_and_ground_state": ["The learned potential PET-MAD, first guess at the structure, which DFT may not use (14 atoms): 12 s on 4 vCPUs (Intel Xeon).", "r²SCAN single point, 3 runs (14 atoms): from 28 s (90 k-points, light settings) to 43 s (36 k-points, spin-polarised) on 4 vCPUs (AMD EPYC), summing to 1.9 min.", "r²SCAN single point, 3 runs (14 atoms): from 17 s (90 k-points, spin-polarised, light settings) to 46 s (245 k-points) on 16 vCPUs, summing to 83 s.", "r²SCAN relaxation, 2 runs (14 atoms, 7 steps): 19 s (36 k-points) and 70 s (105 k-points) on 16 vCPUs.", "r²SCAN single point with band energies (14 atoms, 150 k-points, bands at 173 k-points): 48 s on 16 vCPUs (AMD EPYC).", "Together these used 67 vCPU-minutes."]}}